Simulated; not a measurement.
{"formula": "AgZn2AlTe4", "space_group": "I-42m", "property": "point defect", "of": {"defect": "Li on Zn's site"}, "method": {"name": "r²SCAN+rVV10 supercell at one k-point, searched from several starting structures in PBEsol, corrected for its size, and set against HSE06's band edges", "program": "VASP 6.6.1, with our DFT code for the band edges and the permittivity, and pydefect 0.10.1 for the correction", "known_error": "Twenty-four acceptors' levels were 0.26 eV from measured ones on average, and mostly too deep; formation energies were 0.5 eV off for Schottky and Frenkel pairs, nearly all in halides, and a like calculation of neutral oxygen vacancies was 0.8 eV off."}, "notes": ["Charges from +1 to −1 were calculated, in a supercell of 48 atoms whose images lie 11.5 Å apart. There, at one mean-value k-point, away from Γ, VASP relaxed six defect structures with PBEsol, and then, with r²SCAN+rVV10, the best at each charge that the defect held. A relaxation stops, often at its first step in the second functional, once it is predicted to gain under 4 meV more in the first or 8 meV in the second, and that gain is counted. One that runs out of steps may have up to 50 meV left. The size correction (after Kumagai and Oba) uses a static permittivity of 10.0 to 10.1 by axis.", "Only the nearest neighbours are listed, so longer bonds may be left out.", "The remaining notes are on the crystal's structure and ground state.", "r²SCAN+rVV10 puts Cu's and Ag's filled d levels too high, so such a compound's gap is typically 0.6 to 1.1 eV too narrow, and can close.", "With spin–orbit coupling a gap in r²SCAN+rVV10 is usually too narrow, so it needn't be nearer the real one than the gap without."], "values": {"host_band_gap_eV": 2.08, "stable_charges": [0, -1], "transition_levels": [{"charges": "0/-1", "above_valence_band_eV": 0.05, "below_conduction_band_eV": 2.03, "kind": "shallow acceptor"}], "formation_energy_with_fermi_level_at_valence_band_top_eV": {"0": 0.82, "-1": 0.87}, "formation_energy_with_fermi_level_in_mid_gap_eV": -0.17, "growth_for_these_energies": {"favours_the_defect": "most", "chemical_potentials_from_elements_at_0_K_eV": {"Li": -1.84, "Zn": -1.07}, "in_equilibrium_with": ["the phases into which the crystal would decompose, in its place", "elemental Te", "solid ZnTe from the Materials Project", "solid Ag₂Te from the Materials Project", "solid LiAlTe₂ from the Materials Project"]}}, "structure": {"cell": {"a": 6.202, "c": 12.129}, "sites": [["Ag", "2a", 0, 0, 0], ["Zn", "4d", 0, 0.5, 0.25], ["Al", "2b", 0, 0, 0.5], ["Te", "8i", 0.2406, 0.2406, 0.3719]], "relaxed_in": "r²SCAN+rVV10", "starting_structure": "a calculated one, made by putting other elements into a structure from the Materials Project or the Crystallography Open Database and relaxing it with the learned potential PET-OMat"}, "ground_state": {"method": "r²SCAN+rVV10", "program": "our DFT code", "energy_above_hull_meV_per_atom": 5, "magnetic_order": "none"}, "notes_on_the_results": {"notes": ["Aligned by the mean electrostatic potential, HSE06's valence-band top lies 0.29 eV below r²SCAN+rVV10's, and its conduction-band bottom 0.18 eV above r²SCAN+rVV10's, whose gap is 1.61 eV with the supercell's settings. These values leave out spin–orbit coupling, which narrows the ground state's gap by 0.22 eV. Unless it is said below, a deep level stays put while those edges move, so its depth changes by that edge's shift.", "The level (0/−1) is shallow: no deeper state of its hole was found by a search that began in PBEsol, and a hydrogen-like model with a calculated band mass of 0.39 free-electron masses binds it by roughly 0.052 eV.", "At a charge of −1, it has 4 Te at 2.68 Å, where Zn had 4 Te at 2.65 Å.", "These energies put the crystal 5 meV per atom above its competing phases of other formulas, which is within the functional's error, so it is taken as level with them, which narrows the chemical potentials' range or fixes them.", "With the Fermi level less than 1.21 eV below the conduction-band bottom its energy is below zero, so it would form until it had pushed the Fermi level back."]}, "run_times": {"this_property": ["Our DFT code, r²SCAN single point, 2 runs (8 atoms): 8 s (36 k-points) and 14 s (200 k-points) on 4 vCPUs (Intel Xeon 6975P-C).", "Our DFT code, r²SCAN single point with band energies, 3 runs (8 atoms): from 8 s (36 k-points, bands at 13 k-points) to 22 s (36 k-points, bands at 49 k-points) on 4 vCPUs, summing to 38 s.", "Our DFT code, HSE06 single point with band energies (8 atoms, 75 k-points, bands at 2 k-points): 61 s on 16 vCPUs (Intel Xeon).", "Our DFT code, r²SCAN DFPT Γ-point phonons, permittivity and Born charges with their ground state (8 atoms, 75 k-points, 7×7×7 k-mesh for the density and further k-points of its own for the field's response): 3.4 min on 4 vCPUs (Intel Xeon 6975P-C).", "pydefect, finite-size charge corrections, 5 runs: 2 s each on 4 vCPUs (Intel Xeon), summing to 10 s.", "Its runs, timed or not, include those on the perfect crystal, and any on an element, but not those behind its hull of competing phases."]}}